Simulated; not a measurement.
{"reaction": "Zr(NMe2)4 → ZrH(NMe2)3 + MeN=CH2", "what": "β-Hydride elimination from NMe2 in tetrakis(dimethylamido)zirconium (TDMAZ), in the gas", "ligands": {"NMe2": "dimethylamido"}, "about": "Each species is calculated as one uncharged molecule in vacuum, in its lowest form found, whatever its form in a real solid, liquid or vapour. Molecules are chosen to fill series, and some have never been made.", "series": ["β-Hydride elimination from NMe2 in M(NMe2)4, in the gas", "β-Hydride elimination from X in Zr(NMe2)3X, in the gas", "β-Hydride elimination from X in ZrX4, in the gas", "β-Hydride elimination from NMe2 in Zr(NMe2)3Z, in the gas", "β-Hydride elimination from NMe2 in Zr(NMe2)Z3, in the gas"], "method": {"program": "The DFT code, in Gaussian basis sets, with all electrons and scalar relativity (X2C).", "structures": "Shapes, conformers and spins were searched with the learned potential OrbMol-v2. The lowest few of each spin were then relaxed in PBE0-D3(BJ), which also gave the harmonic vibrations. That used x2c-TZVPPall on C and H, and the energies' basis on other atoms.", "energies": "Single points on those structures, each with a search for lower electronic states, in x2c-TZVPPall (quadruple zeta from K on) with added diffuse functions, and with no counterpoise correction. Open shells are unrestricted, and so is a singlet where that lowers it. Each species has the spin that is lowest in ωB97M-V, which is the main method. ωB97M(2) is a double hybrid.", "CCSD(T)": "On restricted Hartree–Fock orbitals, in x2c-TZVPPall, plus MP2's change on going to x2c-QZVPPall with added diffuse functions. Hf to Hg instead have cc-pwCVTZ-PP and cc-pwCVQZ-PP, with core potentials. The valence is correlated, with any shells just under it, and the rest is frozen. It isn't extrapolated to a complete basis.", "thermal_terms": "An ideal gas at 1 bar, of rigid rotors with PBE0-D3(BJ)'s unscaled harmonic vibrations. The entropy of modes under about 100 cm⁻¹ is damped by Grimme's formula. Only one conformer counts, so entropies and free energies of floppy molecules are rough. All the methods share these terms, and the spin–orbit shift.", "charges_and_bond_orders": "Intrinsic charges and spin populations come from the DFT code's own form of intrinsic atomic orbitals, and bond orders are Wiberg–Mayer indices in similar orbitals.", "spin_orbit_coupling": "Its shift is that of self-consistent two-component PBE0, in a triple-zeta basis with spin–orbit core potentials on heavy atoms. A light degenerate radical has its first-order lowering instead, and a free F, Cl or Br atom has its hydride's shift plus that lowering (an atom's from the DFT code's built-in PBE atom)."}, "check_against_measurements": "This kind of step is unchecked, as the check had no such case. On 16 measured enthalpies of reductive elimination (of H2, CH4, SiH4 or a halogen, mostly from groups 13 and 14), ωB97M-V is off by a mean of 11 kJ/mol (3.7%), and passes the marks that were set beforehand.", "check_of_the_search": "Of 139 random reactions that were searched again, with 2.5 times the effort and other random starts, 0 of 263 species and 2 of 32 saddles came out over 4 kJ/mol lower. The largest fall in a barrier was 41 kJ/mol (13%). The reaction enthalpies moved by a mean of 0.1 kJ/mol (0.04%). That leaves out 1 whose repeat hadn't ended.", "products_less_reactants": {"enthalpy_at_298_K_kJ_per_mol": {"ωB97M-V": 184.3, "PBE0-D3(BJ)": 198.2, "r²SCAN-D4": 191.7, "ωB97M(2)": 187.3, "CCSD(T)": 184.8}, "agreement": "The 5 values agree on its sign. They span 14 kJ/mol, or 8% of ωB97M-V's.", "its_parts_kJ_per_mol": {"ωB97M-V electronic energy": 202.0, "spin–orbit shift": 0.0, "PBE0-D3(BJ) zero-point energy": -16.4, "heating to 298 K": -1.2}, "PBE0-D3(BJ)_entropy_at_298_K_J_per_mol_K": 161, "ωB97M-V_Gibbs_energy_at_1_bar_kJ_per_mol": {"298 K": 136, "500 K": 101, "700 K": 65}, "D3(BJ)_dispersion's_part_of_PBE0's_value_kJ_per_mol": 18.1}, "barrier": {"path": "One step, in the reactant's spin, in which a hydrogen moves from the ligand's β carbon to the centre, through a four-membered ring. No other mechanism was searched, and one may be faster.", "search": "It's the lowest found in 40 tries with the learned potential OrbMol-v2, refined in PBE0-D3(BJ). It was followed downhill to both sides in PBE0-D3(BJ) too. ", "check_against_measurements": "This reaction counts as unchecked, as the check had too few cases like it. A check on 9 measured activation energies (of β-hydride elimination from alkyls of B, Al and Ga, and of the decay of SiH4, Si2H6 and GeH4) missed its marks, as only 5 gave a saddle in PBE0. With ωB97M-V added for such saddles, 9 of the same cases give one, and ωB97M-V is off by a mean of 10 kJ/mol (6.3%), and most on Si2H6, whose saddle lies under its products. Its changes between like molecules are 83% off, and too few are clear for a verdict.", "notes": ["In enthalpy the saddle lies below the separate products, so parting those takes more than this barrier."], "from_the_separate_reactants_to_the_saddle_without_tunnelling": {"enthalpy_at_298_K_kJ_per_mol": {"ωB97M-V": 165.4, "PBE0-D3(BJ)": 176.5, "r²SCAN-D4": 167.8, "ωB97M(2)": 168.4, "CCSD(T)": 165.2}, "agreement": "The 5 values agree on its sign. They span 11 kJ/mol, or 7% of ωB97M-V's.", "its_parts_kJ_per_mol": {"ωB97M-V electronic energy": 180.2, "spin–orbit shift": 0.0, "PBE0-D3(BJ) zero-point energy": -12.2, "heating to 298 K": -2.5}, "PBE0-D3(BJ)_entropy_at_298_K_J_per_mol_K": -11, "ωB97M-V_Gibbs_energy_at_1_bar_kJ_per_mol": {"298 K": 169, "500 K": 170, "700 K": 170}, "D3(BJ)_dispersion's_part_of_PBE0's_value_kJ_per_mol": -4.1}, "saddle_in_PBE0-D3(BJ)": {"imaginary_wavenumber_cm⁻¹": 132, "breaking": [{"bond": "C–H", "length_Å": 2.177, "order": 0.12}, {"bond": "Zr–N", "length_Å": 2.504, "order": 0.24}], "forming": [{"bond": "Zr–H", "length_Å": 1.954, "order": 0.62}], "moving_hydrogen's_intrinsic_charge_e": -0.36, "centre's_intrinsic_charge_e": 1.29, "atoms_Å": "Zr 0.000 0.000 0.000; C -3.133 -0.023 -0.278; N -1.842 0.119 -0.899; C -1.970 0.488 -2.287; H -3.715 0.911 -0.324; H -3.735 -0.798 -0.777; H -3.030 -0.309 0.769; H -2.508 -0.279 -2.864; H -0.990 0.630 -2.749; H -2.522 1.432 -2.406; C 1.914 -2.409 -0.316; N 0.825 -1.658 -0.892; C 0.332 -2.298 -2.086; H 2.771 -2.474 -1.004; H 2.271 -1.942 0.603; H 1.613 -3.442 -0.085; H -0.507 -1.747 -2.510; H -0.014 -3.322 -1.881; H 1.114 -2.373 -2.857; C 2.355 1.433 2.013; N 2.285 0.599 0.831; C 2.520 1.168 -0.288; H 2.497 0.808 2.894; H 1.420 1.986 2.147; H 3.172 2.159 1.952; H 0.481 1.699 -0.838; H 2.847 2.207 -0.379; H 2.512 0.570 -1.196; C -1.183 1.052 2.497; N -0.531 -0.116 1.969; C -0.283 -1.127 2.956; H -1.338 1.803 1.710; H -2.174 0.819 2.913; H -0.600 1.535 3.296; H 0.221 -1.987 2.509; H 0.352 -0.756 3.775; H -1.216 -1.490 3.412"}}, "rates": {"method": "Transition-state theory for this one path, with no tunnelling or recrossing. It's capped where the step or its reverse would outrun the collisions of hard spheres 5 Å across. It's the forward rate alone, in the high-pressure limit, so a small molecule at a reactor's pressure can be far slower, and a surface far faster. The rates aren't checked against measurements, and an error of 10 kJ/mol changes one 8-fold at 300 °C. The methods share their entropies, whose error can be tenfold too, and isn't in the spread.", "200 °C": {"log10_of_the_rate_per_s": {"ωB97M-V": -5.7, "PBE0-D3(BJ)": -7.0, "r²SCAN-D4": -6.0, "ωB97M(2)": -6.1, "CCSD(T)": -5.7}, "spread_across_methods_in_powers_of_ten": 1.2, "in_ωB97M-V": {"set_by": "the saddle", "ΔH_kJ_per_mol": 165, "log10_of_the_prefactor_of_exp(−ΔH/RT)_per_s": 12.5}}, "300 °C": {"log10_of_the_rate_per_s": {"ωB97M-V": -2.4, "PBE0-D3(BJ)": -3.4, "r²SCAN-D4": -2.6, "ωB97M(2)": -2.7, "CCSD(T)": -2.4}, "spread_across_methods_in_powers_of_ten": 1.0, "in_ωB97M-V": {"set_by": "the saddle", "ΔH_kJ_per_mol": 165, "log10_of_the_prefactor_of_exp(−ΔH/RT)_per_s": 12.6}}, "400 °C": {"log10_of_the_rate_per_s": {"ωB97M-V": -0.1, "PBE0-D3(BJ)": -0.9, "r²SCAN-D4": -0.3, "ωB97M(2)": -0.3, "CCSD(T)": -0.1}, "spread_across_methods_in_powers_of_ten": 0.9, "in_ωB97M-V": {"set_by": "the saddle", "ΔH_kJ_per_mol": 165, "log10_of_the_prefactor_of_exp(−ΔH/RT)_per_s": 12.7}}}, "species": [{"species": "Zr(NMe2)4", "name": "tetrakis(dimethylamido)zirconium (TDMAZ)", "formula": "C8H24N4Zr", "spin": "singlet", "starts_relaxed": {"by the learned potential": 32, "by DFT, until clearly higher": 2}, "in_PBE0-D3(BJ)": {"bonds_to_the_centre": [{"ligand": "NMe2", "count": 4, "distances_Å": {"Zr–N": 2.047}, "bond_order": 0.94, "relaxed_force_constant_N_per_m": 269, "ligand's_intrinsic_charge_e": -0.34}], "angles_degrees": {"N–Zr–N": [108, 109, 110, 111]}, "centre's_charge_e": {"intrinsic": 1.39, "Bader": 2.39}, "dipole_moment_D": 0.2, "highest_filled_level_eV": -5.68, "orbital_gap_eV": 5.37, "zero_point_energy_kJ_per_mol": 851.0, "entropy_at_298_K_J_per_mol_K": 625, "strongest_harmonic_infrared_bands_[cm⁻¹,km/mol]": [[541, 218], [984, 569], [1287, 212], [2960, 1021], [2992, 412]], "atoms_Å": "Zr 0.000 0.000 0.000; C -2.975 0.766 -0.880; N -1.595 0.504 -1.180; C -1.305 0.581 -2.590; H -3.282 1.771 -1.206; H -3.647 0.049 -1.376; H -3.153 0.695 0.195; H -1.902 -0.133 -3.176; H -0.250 0.349 -2.787; H -1.496 1.584 -3.000; C 2.268 -2.052 -0.642; N 0.865 -1.734 -0.676; C 0.091 -2.760 -1.329; H 2.686 -2.181 -1.652; H 2.837 -1.256 -0.154; H 2.462 -2.985 -0.092; H -0.968 -2.485 -1.364; H 0.164 -3.724 -0.803; H 0.422 -2.931 -2.364; C 2.409 1.508 1.038; N 1.392 1.513 0.017; C 1.496 2.656 -0.850; H 2.286 0.649 1.708; H 2.371 2.412 1.664; H 3.422 1.449 0.613; H 0.708 2.642 -1.607; H 1.401 3.602 -0.295; H 2.463 2.687 -1.374; C -1.067 0.834 2.648; N -0.641 -0.333 1.916; C -0.687 -1.531 2.709; H -0.995 1.735 2.028; H -2.113 0.753 2.982; H -0.451 1.009 3.543; H -0.350 -2.388 2.124; H -0.043 -1.458 3.599; H -1.704 -1.745 3.067"}}, {"species": "ZrH(NMe2)3", "name": "tris(dimethylamido)hydridozirconium", "formula": "C6H19N3Zr", "spin": "singlet", "starts_relaxed": {"by the learned potential": 32, "by DFT, until clearly higher": 1}, "in_PBE0-D3(BJ)": {"bonds_to_the_centre": [{"ligand": "H", "count": 1, "distances_Å": {"Zr–H": 1.895}, "bond_order": 0.79, "relaxed_force_constant_N_per_m": 138, "ligand's_intrinsic_charge_e": -0.39}, {"ligand": "NMe2", "count": 3, "distances_Å": {"Zr–N": 2.027}, "bond_order": 1.02, "relaxed_force_constant_N_per_m": 295, "ligand's_intrinsic_charge_e": -0.29}], "angles_degrees": {"H–Zr–N": [106], "N–Zr–N": [112]}, "centre's_charge_e": {"intrinsic": 1.26, "Bader": 2.29}, "dipole_moment_D": 2.25, "highest_filled_level_eV": -6.14, "orbital_gap_eV": 5.85, "zero_point_energy_kJ_per_mol": 655.4, "entropy_at_298_K_J_per_mol_K": 526, "strongest_harmonic_infrared_bands_[cm⁻¹,km/mol]": [[569, 270], [977, 373], [1570, 390], [2975, 400], [3013, 220]], "atoms_Å": "Zr 0.000 0.000 0.000; H -0.863 1.528 0.715; C 2.307 0.730 -2.099; N 0.935 0.617 -1.690; C 0.005 1.064 -2.700; H 2.513 0.130 -2.997; H 2.577 1.770 -2.335; H 2.974 0.381 -1.309; H 0.076 0.467 -3.621; H -1.031 0.986 -2.342; H 0.164 2.116 -2.969; C 1.421 -1.821 2.222; N 1.306 -0.637 1.416; C 2.342 0.332 1.683; H 1.364 -1.590 3.295; H 2.378 -2.335 2.051; H 0.622 -2.526 1.987; H 2.207 1.232 1.068; H 3.345 -0.063 1.465; H 2.333 0.666 2.729; C -1.991 -1.968 -1.564; N -1.457 -1.359 -0.378; C -2.120 -1.797 0.829; H -3.058 -1.741 -1.695; H -1.894 -3.063 -1.536; H -1.461 -1.614 -2.451; H -1.702 -1.291 1.711; H -3.193 -1.565 0.816; H -2.011 -2.878 0.992"}}, {"species": "MeN=CH2", "name": "N-methylmethanimine", "formula": "C2H5N", "smiles": "C=NC", "spin": "singlet"}], "run_times": ["search over shapes, conformers and spins, with the learned potential OrbMol-v2, 3 runs (8 to 37 atoms): 23 to 387 s each on 4 vCPUs (AMD EPYC).", "PBE0-D3(BJ) relaxations and vibrations, in the DFT code, 2 runs (29 to 37 atoms): 137 to 526 s each on 16 vCPUs (AMD EPYC).", "single points in four functionals, with PBE0's charges and bond orders, in the DFT code, 3 runs (29 to 37 atoms): 167 to 180 s each on 16 vCPUs (AMD EPYC).", "PBE0-D3(BJ) relaxations and vibrations, in the DFT code (8 atoms): 34 s on 4 vCPUs (AMD EPYC).", "single points in four functionals, with PBE0's charges and bond orders, in the DFT code (8 atoms): 23 s on 4 vCPUs (AMD EPYC).", "PBE0 single points without and with spin–orbit coupling, in the DFT code, 2 runs (37 atoms): 14 to 23 s each on 16 vCPUs (AMD EPYC).", "CCSD(T) in a triple-zeta basis, and MP2 in a quadruple-zeta one, in the DFT code, 2 runs (29 to 37 atoms): 46 to 71 s each on one H200.", "PBE0 single points without and with spin–orbit coupling, in the DFT code (29 atoms): 17 s on 8 vCPUs (AMD EPYC).", "PBE0 single points without and with spin–orbit coupling, in the DFT code (8 atoms): 4 s on 4 vCPUs (AMD EPYC).", "CCSD(T) in a triple-zeta basis, and MP2 in a quadruple-zeta one, in the DFT code (8 atoms): 6 s on 8 vCPUs (AMD EPYC).", "search for the saddle point, with the learned potential OrbMol-v2 (37 atoms): 1,043 s on 4 vCPUs (Intel Xeon).", "PBE0-D3(BJ) saddle search and vibrations, in the DFT code (37 atoms): 732 s on 16 vCPUs (AMD EPYC).", "CCSD(T) in a triple-zeta basis, and MP2 in a quadruple-zeta one, in the DFT code (37 atoms): 109 s on one H100."]}